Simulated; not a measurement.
{"step": "Ta(N(CH3)2)2N* → Ta(N(CH3)2)N* + N(CH3)2*", "face": "ε-TaN(10-11)", "about": "Part of a network of reactions for the thermal atomic layer deposition of TaN on itself. The slab was cut from the crystal at rev-vdW-DF2's lattice (a = 5.210, c = 2.913 Å), and is 9.2 Å thick, with its lowest 58% of atoms held and N outermost. In rev-vdW-DF2 it had the lowest surface energy of 12 endings with the film's own formula, of 4 low-index faces that aren't polar, each in its smallest cell. In rev-vdW-DF2's tests of this slab with Cl, CO and an adatom, a finer k-mesh than the energies' moved an energy of adsorption by up to 0.02 eV (0.7%), a wider cell (where the site was the same) by 0.006 eV (0.3%), and more held layers by 0.03 eV (1.1%), where the percentages are of those energies' mean size. Vibrations are taken on a rigid slab, so by the reduced mass the stretch of a bond to one of its N, other than H's, can be a quarter or more too low. The film is taken to be this form of the crystal, though it may grow in another, or be amorphous.", "method": "Plane-wave PAW DFT in our DFT code. rev-vdW-DF2 made the structures and vibrations, from starts that learned potentials proposed, and r²SCAN+rVV10, optB88-vdW and RPBE are single points on those structures. optB88-vdW is close kin to rev-vdW-DF2, so their agreement shows little, and RPBE has no dispersion, so it binds large fragments too weakly. A star marks what is adsorbed. Each fragment is alone in its cell on a clean face, where a film that grows is crowded and rough. Energies are electronic, with no zero-point energy unless they say so. The slab is Ta48N48, with its lowest 56 atoms held, in a cell of 1.12 nm² by 27.5 Å, with a dipole correction. Its k-mesh is 2×2 shifted for structures and 3×3 shifted for energies, which are extrapolated from a Gaussian smearing of 0.2 eV. Each energy had a search for lower electronic states. rev-vdW-DF2's also tested for a magnet, and the other methods have spin only where it found one. Wavenumbers are with the slab held still, so by the reduced mass the stretch of a bond to one of its atoms is too low, by up to about half where that atom is much the lighter. Reactants and products are each at their lowest found, and apart, from runs that aren't among those timed here. Atoms count as bonded within 1.22 times the sum of their covalent radii plus 0.1 Å, and hollows of different stacking aren't told apart.", "search": "The learned potential PET-MAD began 18 scans and 40 guesses with the bonds half made, and refined the lowest, which it also tried at 24 other places. Another learned potential climbed from 32 copies of the lowest tops. DFT tried 3 of the lowest paths, and a lower one may exist. Moves between sites and conformers are taken to be faster than the step. One calculator jumped between all these structures, which is the likely cause of any warning on its trajectory's energy.", "known_errors": ["Against 15 barriers of small molecules on Ru, Rh, Ir and NiAl, derived from measurements (three are those of functionals that match molecular beams, one of them RPBE), the mean absolute error was 0.41 eV (46% of the mean size) in rev-vdW-DF2, 0.50 (55%) in r²SCAN+rVV10, 0.35 (39%) in optB88-vdW and 0.16 (18%) in RPBE. On average rev-vdW-DF2 put the 7 from the gas 0.56 eV (77%) too low, the 5 splittings on the surface 0.29 eV (31%) too low and the 3 recombinations 0.28 eV (22%) too high. In rev-vdW-DF2, 29 differences between them of over 0.2 eV (0.87 on average) were 58% off, and 86% had the right sign. So rev-vdW-DF2 missed our pass mark (0.2 eV and 25%, with differences under 50% off and 85% right in sign). RPBE met it. Trends between faces are barely tested. No measured case had a halogen, a precursor or a large ligand, or was on Mo or a silicide.", "In all 26 whole reactions that were checked against tabulated enthalpies (of metal halides, carbonyls and RuO₄), all four methods put the way from the gaseous precursor to the film too far uphill, by a mean 1.6 to 1.9 eV a molecule (47% to 57% of the mean size). Their spread doesn't show this error, and how it's shared among the steps is unknown.", "A random 162 steps were searched again on PET-MAD alone, about three times as hard and from another seed. In rev-vdW-DF2 its top was over 0.1 eV lower (about 14% of a typical barrier) in 24, and that much higher in 11. Only 10 of the lower ones were converged saddles that lead to the products, and those were at most 0.5 eV lower.", "As a test of the program alone, VASP made r²SCAN+rVV10 single points on the same structures for 1099 steps of smaller fragments without spin. Its barriers differed from our DFT code's by a mean 0.004 eV (0.6% of their mean size), and by at most 0.03."], "outcome": "The top is a saddle that was converged on DFT's forces, with a negative curvature along its mode. DFT relaxations from its two sides gave the structures before and after it. Those could stop at 0.05 eV/Å, so either may be a shelf and no true minimum.", "top_above_the_reactants_eV": {"rev-vdW-DF2": 1.02, "r²SCAN+rVV10": 1.14, "optB88-vdW": 0.99, "RPBE": 0.97, "range": "0.17 eV, 17% of their mean size (0.15 eV without RPBE)"}, "reaction_energy_eV": {"rev-vdW-DF2": 0.36, "r²SCAN+rVV10": 0.43, "optB88-vdW": 0.42, "RPBE": 0.16, "range": "0.27 eV, 79% of their mean size (0.07 eV without RPBE)", "signs": "agree"}, "rates": {"about": "By transition-state theory, at kT/h over the highest in free energy of the top and the two sides, with no tunnelling, diffusion or count of equivalent paths. Where two fragments meet, a constant is per site, and is to be multiplied by both coverages. The adsorbate's atoms vibrate harmonically on a rigid slab, with imaginary modes and those under 50 cm⁻¹ raised to that, which understates the entropy of what is loosely bound.", "°C": [200, 300, 400], "forward": {"rev-vdW-DF2_zero_point_change_to_the_top_eV": -0.04, "rev-vdW-DF2_prefactor_over_the_top_at_300_°C_per_s": "9.8e+12", "log10_rate_constant_per_s": {"rev-vdW-DF2": [2.5, 4.3, 5.7], "r²SCAN+rVV10": [1.2, 3.3, 4.7], "optB88-vdW": [2.8, 4.6, 5.9], "RPBE": [3.0, 4.8, 6.1], "range": [1.8, 1.5, 1.4], "range_without_RPBE": [1.6, 1.3, 1.2]}}, "backward": {"rev-vdW-DF2_zero_point_change_to_the_top_eV": -0.02, "rev-vdW-DF2_prefactor_over_the_top_at_300_°C_per_s": "2.1e+12", "log10_rate_constant_per_s": {"rev-vdW-DF2": [5.5, 6.7, 7.6], "r²SCAN+rVV10": [4.9, 6.2, 7.1], "optB88-vdW": [6.4, 7.4, 8.2], "RPBE": [3.9, 5.4, 6.4], "range": [2.5, 2.0, 1.8], "range_without_RPBE": [1.5, 1.2, 1.1]}}}, "in_rev-vdW-DF2": {"apart": {"Ta(N(CH3)2)2N*": "Ta to 1 N and 4 Ta; N to 1 Ta; N to 2 Ta", "Ta(N(CH3)2)N*": "Ta to 2 N and 4 Ta; N to 2 Ta", "N(CH3)2*": "N to 1 Ta"}, "along_the_path": {"before": {"eV_against_the_top_on_the_structures_mesh": -0.99, "parting_Ta1–N6_Å": 2.2, "bonded": "Ta to 1 N and 4 Ta; N to 1 Ta; N to 2 Ta"}, "top": {"eV_against_the_top_on_the_structures_mesh": 0.0, "parting_Ta1–N6_Å": 3.6, "bonded": "Ta to 1 N and 4 Ta; N to 1 Ta; N to 2 Ta"}, "after": {"eV_against_the_top_on_the_structures_mesh": -0.12, "parting_Ta1–N6_Å": 4.09, "bonded": "Ta to 1 N and 4 Ta; N to 2 Ta (×2)"}}, "at_the_top": {"bonds_to_the_slab_Å": {"Ta1–N(s)": [2.17], "Ta1–Ta(s)": [2.69, 3.1, 3.13, 3.28], "N6–Ta(s)": [2.07], "N20–Ta(s)": [2.06, 2.27]}, "own_bonds_Å": {"C2–N6": 1.46, "N6–C7": 1.47, "Ta1–N15": 2.0, "C11–N15": 1.46, "N15–C16": 1.45, "Ta1–N20": 1.9}, "bader_charge_e": -0.93, "bader_charges_e": {"Ta1": 1.51, "C2": 0.33, "N6": -1.15, "C7": 0.31, "C11": 0.32, "N15": -1.14, "C16": 0.33, "N20": -1.47}, "work_function_eV": {"clean": 4.28, "with_it": 3.54}, "d_band_centre_of_the_bonded_atoms_when_clean_eV": 0.9, "largest_move_of_a_slab_atom_Å": 0.22, "wavenumbers_cm-1": "55i 57 67 84 88 93 120 130 152 160 194 198 215 227 236 284 292 305 330 334 508 509 528 733 917 939 1014 1035 1054 1055 1100 1110 1111 1128 1204 1234 1376 1377 1399 1407 1410 1417 1421 1428 1429 1436 1436 1451 2843 2860 2863 2889 2905 2909 2932 2936 2973 2984 3001 3039", "structure_Å": "Ta1 0.00 0.00 1.25; C2 -2.46 -2.83 2.15; H3 -3.16 -2.25 1.54; H4 -3.02 -3.67 2.61; H5 -2.07 -2.19 2.96; N6 -1.35 -3.34 1.34; C7 -0.51 -4.20 2.18; H8 -0.12 -3.64 3.05; H9 0.35 -4.60 1.61; H10 -1.09 -5.06 2.56; C11 1.21 1.90 3.25; H12 1.42 1.72 4.32; H13 0.18 2.25 3.14; H14 1.88 2.70 2.89; N15 1.42 0.67 2.48; C16 2.79 0.18 2.61; H17 2.94 -0.72 1.99; H18 3.02 -0.08 3.66; H19 3.51 0.96 2.30; N20 -1.42 1.20 0.86; Ta(s) 0.79 0.03 -1.33; Ta(s) -2.63 0.11 -0.72; Ta(s) -0.61 -2.54 -0.42; Ta(s) -0.59 2.56 -0.45; N(s) 1.13 -1.51 0.18"}}, "run_times": ["a search for a fragment's poses with the learned potential PET-MAD (116 atoms): 1,032 s on 16 vCPUs (AMD EPYC).", "a search for a step's saddles with the learned potential PET-MAD (116 atoms): 1,200 s on 16 vCPUs (Intel Xeon).", "rev-vdW-DF2 search for a saddle and its ends in our DFT code, with the learned potential PET-MAD choosing the steps, 2 runs (116 atoms): 900 to 1,559 s each on 16 vCPUs (AMD EPYC).", "rev-vdW-DF2 relaxation of a slab in our DFT code (96 atoms): 72 s on 16 vCPUs (AMD EPYC).", "rev-vdW-DF2 single point on a slab in our DFT code, with a search for lower electronic states, 3 runs (96 to 116 atoms): 88 to 1,076 s each on 16 vCPUs (AMD EPYC, Intel Xeon).", "r²SCAN+rVV10 single point on a slab in our DFT code, with a search for lower electronic states, 2 runs (96 to 116 atoms): 280 to 1,576 s each on 16 vCPUs (AMD EPYC, Intel Xeon).", "optB88-vdW single point on a slab in our DFT code, with a search for lower electronic states, 2 runs (96 to 116 atoms): 127 to 190 s each on 16 vCPUs (Intel Xeon).", "RPBE single point on a slab in our DFT code, with a search for lower electronic states, 2 runs (96 to 116 atoms): 103 to 127 s each on 16 vCPUs (Intel Xeon).", "searches for saddles and their ends with a learned potential, and not DFT (116 atoms): 33 s on one shared H100.", "rev-vdW-DF2 force constants of an adsorbate by finite differences in our DFT code, 4 runs (116 atoms): 751 to 1,628 s each on 16 vCPUs (AMD EPYC, Intel Xeon)."]}